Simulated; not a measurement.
{"material": "amorphous SiO₂/largely crystalline HfO₂ with an oxide layer of 50% Ba and 50% Mg, at 10.9×10¹⁴ cations/cm²", "family": "thinner and thicker dipole layers between amorphous silica and largely crystalline hafnia", "design": {"dopant": "Ba", "codopant": "Mg", "share": 50, "cations": 12}, "added_cations_1e14_per_cm2": {"Ba": 5.44, "Mg": 5.44}, "method": "Learned potentials made this structure. NEP89 quenched the two films, and PET-MAD relaxed them, and then, with every mass set to 25 u, melted the middle of the stack at 5000 K, held it at 3200 K for 4.5 ps, cooled it to 1400 K in 9 ps and then to 100 K, and relaxed it. r²SCAN at 500 eV (PAW, Γ point, dipole correction) then relaxed it for up to 12 steps, towards 0.12 eV/Å. Atoms tagged 0 stayed where the potentials put them, and those tagged 2 moved as one body. The undoped stacks' and crystalline oxides' values were calculated beforehand in the DFT code, with the same PAW files. A threshold shift is the vacuum step of a blank, which is the same stack with a layer of HfO₂, less this stack's. The blank's layer has as many cations as this one. What HSE06 adds to the blank is taken from a blank with eight. No cell was tested for whether bonds still join the silica to the hafnia.", "check_against_measurements": "At this dose the method failed its check. With La, Al and Y, mean shifts from the blank were 0.37 V off, where predicting no shift gives 0.29, though the three came out in the measured order. From the stack with no layer, which wasn't the check's zero, they were 0.20 V off. The measured values were interpolated or scaled from other doses, and the other elements and quantities are unchecked at this one. No measured shift was compared for Ba. Measured with Mg alone, in other stacks: −0.2 V (Ritzenthaler et al., ICICDT 2015) and −0.5 V (Sato et al., VLSI Symposium 2008), both at unknown doses.", "limits": "There is no silicon channel, gate metal or fixed charge, and the layer was put at the interface by hand. The potentials have no explicit long-range electrostatics. PET-MAD's energies favour large dipoles more than r²SCAN's do, so it probably exaggerates differences between layers. The slab's free faces can set its gap. The melt's height is fixed by an assumed volume for each oxide, which the added thickness mostly repeats.", "note": "This is one small glass. Its step scatters from glass to glass by 0.6 to 1.2 V, depending on the layer, so only the mean of many is a prediction. A state's shares are as the DFT code divides it among the atoms, and another division would give other shares.", "zero_of_the_shifts": "The blank only adds HfO₂ to HfO₂, which should shift nothing, yet its vacuum step lies 0.41 ± 0.05 V from that of the stack with no layer, for an unknown cause. So the zero of these shifts is unsure by about that much, and those from the blank were mostly more negative than the measured ones.", "threshold_shift_of_all_cells_V": {"mean": -1.386, "standard_error": 0.094, "cells": 127, "mean_from_the_stack_with_no_layer": -0.976}, "r2SCAN": {"vacuum_step_hafnia_less_silica_eV": -1.429, "slab_gap_eV": 3.116, "highest_filled_state_shares": {"O": 0.94, "Si": 0.03, "Hf": 0.0, "Mg": 0.03, "Ba": 0.0}, "lowest_empty_state_shares": {"O": 0.39, "Si": 0.0, "Hf": 0.6, "Mg": 0.0, "Ba": 0.0}, "threshold_shift_V": -0.494, "largest_force_left_eV_per_angstrom": 0.155, "dopants": {"Ba": {"effective_coordination_number": 5.47, "oxygen_bond_angstrom": 2.699, "share_of_its_oxygens_on_Si": 0.46, "share_of_its_oxygens_on_Hf": 0.61}, "Mg": {"effective_coordination_number": 4.05, "oxygen_bond_angstrom": 1.994, "share_of_its_oxygens_on_Si": 0.56, "share_of_its_oxygens_on_Hf": 0.52}}, "Si_O_Si_bridges": 39, "oxygens_on_one_Si": 18, "O_O_bonds": 0}, "structure_from_the_learned_potentials": {"cell_angstrom": [10.5, 10.5, 30.0], "elements": "O O O O O O Si O Si Si Si O O O O O Si Si Si O O O O O O Si Si Si O O O Si O O O O Si O O O O Si O O O O Si Si O O Si Si O O Si O O O O O Si Si Si Si O O O Si O O O Si O O Hf O O Hf Hf Hf O O O Hf O O O O Hf O O O Hf O O Hf O O O O Hf O Hf O O Hf O O O O O O Hf Hf Hf O Hf Hf O O O Hf Hf O Hf O O O Hf O Hf O O O O O O O O Hf Hf O O Hf Mg O Ba O Ba Ba Ba Mg Mg Ba O Ba O Mg O O Mg O O O Mg O O O", "tags": "010001100100101110101101100111011110100001101111011100001100000110101010222211121121122122122121222111221222211122111111122211121211212121222211111111111111111111111111", "positions_angstrom": [[2.609, 7.785, 8.193], [7.919, 5.62, 11.658], [5.663, 5.964, 8.41], [4.306, 8.141, 6.245], [8.296, 1.01, 6.082], [5.953, 7.474, 11.686], [9.318, 4.615, 11.614], [8.242, 5.737, 7.405], [5.286, 4.387, 8.344], [7.478, 7.021, 16.077], [10.488, 8.053, 6.359], [6.395, 3.799, 7.335], [6.073, 2.015, 12.137], [2.153, 3.563, 5.625], [5.436, 3.616, 9.825], [1.205, 9.806, 9.28], [2.29, 3.609, 11.912], [8.825, 5.439, 5.919], [1.269, 8.154, 9.068], [3.838, 4.085, 7.682], [4.757, 1.069, 10.079], [0.443, 1.587, 17.093], [0.274, 1.742, 5.915], [5.971, 10.234, 13.846], [2.046, 5.875, 15.243], [6.728, 1.001, 6.412], [0.624, 3.317, 6.159], [3.249, 5.482, 14.185], [7.726, 7.091, 9.614], [8.984, 3.192, 12.272], [6.477, 1.127, 8.04], [5.767, 0.228, 9.152], [1.334, 2.702, 12.77], [6.812, 10.06, 10.258], [7.237, 2.059, 14.576], [6.797, 8.0, 7.429], [0.554, 3.571, 9.398], [1.538, 8.068, 5.841], [9.853, 0.628, 8.109], [2.889, 5.972, 6.17], [6.051, 10.086, 5.988], [2.144, 9.195, 12.373], [0.6, 1.957, 9.883], [4.785, 4.361, 5.265], [4.051, 4.217, 14.751], [1.787, 4.107, 10.385], [5.039, 2.434, 10.924], [0.131, 0.443, 9.458], [9.567, 6.902, 5.621], [9.741, 4.303, 10.003], [8.156, 9.983, 11.232], [7.424, 7.112, 11.191], [9.976, 4.324, 5.589], [4.895, 9.647, 8.309], [7.15, 6.618, 8.222], [6.222, 2.207, 5.428], [0.997, 10.337, 12.628], [0.9, 7.242, 10.262], [7.487, 4.775, 5.156], [0.604, 3.731, 7.713], [3.409, 4.463, 6.148], [5.507, 8.925, 6.991], [6.265, 3.812, 5.714], [6.796, 1.068, 13.402], [3.742, 2.918, 11.702], [0.049, 7.833, 8.011], [0.566, 7.029, 17.837], [2.859, 7.511, 6.609], [10.352, 5.521, 12.41], [9.984, 9.557, 6.01], [9.487, 0.136, 10.589], [9.77, 0.587, 6.502], [8.885, 3.606, 22.83], [1.892, 8.858, 22.837], [7.135, 10.271, 23.315], [3.635, 1.212, 24.844], [0.076, 4.797, 21.205], [2.104, 7.411, 16.522], [1.753, 3.58, 20.713], [5.387, 2.358, 24.418], [4.284, 6.74, 14.018], [5.428, 4.61, 19.108], [3.64, 8.903, 24.795], [0.226, 1.088, 18.984], [7.267, 5.864, 17.225], [1.888, 6.136, 23.027], [7.138, 6.462, 24.84], [0.366, 7.601, 20.707], [7.137, 5.021, 23.314], [1.888, 3.608, 22.833], [8.994, 4.708, 19.051], [5.39, 3.604, 22.831], [3.636, 10.27, 23.319], [7.184, 4.836, 21.112], [8.887, 8.855, 22.834], [7.135, 5.825, 19.212], [0.138, 6.462, 24.842], [5.385, 0.884, 23.03], [7.137, 1.213, 24.84], [1.782, 9.962, 18.996], [0.006, 6.053, 19.484], [0.88, 8.902, 15.98], [8.886, 2.359, 24.415], [3.638, 3.653, 24.789], [3.636, 8.791, 16.07], [1.889, 7.607, 24.42], [1.887, 0.885, 23.029], [0.136, 1.213, 24.842], [3.639, 6.46, 24.84], [3.551, 9.552, 13.271], [4.887, 9.613, 18.855], [3.649, 4.47, 21.157], [0.137, 10.272, 23.318], [3.637, 5.021, 23.314], [9.071, 8.881, 20.665], [0.102, 2.285, 20.755], [5.529, 3.403, 20.73], [4.833, 8.603, 14.53], [7.196, 2.25, 20.787], [9.421, 9.877, 18.899], [4.814, 1.908, 19.685], [5.388, 7.608, 24.416], [1.887, 2.358, 24.418], [0.136, 8.904, 24.793], [5.161, 8.751, 20.688], [3.432, 7.581, 20.677], [2.127, 2.14, 19.345], [8.887, 0.882, 23.027], [1.904, 8.914, 20.745], [5.385, 8.856, 22.831], [3.502, 0.668, 18.84], [7.13, 9.595, 20.968], [5.388, 6.133, 23.025], [8.615, 7.202, 19.669], [7.134, 8.904, 24.79], [8.979, 2.162, 18.8], [7.137, 3.655, 24.792], [3.617, 10.131, 21.17], [0.134, 3.655, 24.789], [0.137, 5.023, 23.315], [8.888, 7.608, 24.419], [8.888, 6.134, 23.028], [8.61, 8.104, 16.379], [8.869, 3.303, 20.603], [4.902, 8.018, 17.636], [3.504, 6.671, 17.786], [6.407, 4.452, 13.555], [8.094, 0.399, 12.574], [9.822, 7.837, 13.913], [3.586, 3.834, 17.201], [7.006, 0.664, 18.634], [10.052, 8.709, 17.396], [10.327, 1.618, 12.167], [9.198, 3.274, 16.438], [2.675, 5.066, 12.658], [2.059, 0.562, 15.157], [6.084, 7.915, 16.064], [4.686, 8.88, 11.4], [3.746, 1.271, 17.057], [1.788, 4.984, 19.276], [1.426, 6.37, 11.769], [5.782, 7.274, 19.465], [1.646, 7.802, 13.033], [7.77, 6.248, 14.703], [3.725, 5.946, 19.63], [0.166, 10.098, 21.227], [8.365, 8.425, 11.66], [2.89, 8.964, 10.957]]}, "structure_after_r2SCAN": {"cell_angstrom": [10.5, 10.5, 30.0], "elements": "O O O O O O Si O Si Si Si O O O O O Si Si Si O O O O O O Si Si Si O O O Si O O O O Si O O O O Si O O O O Si Si O O Si Si O O Si O O O O O Si Si Si Si O O O Si O O O Si O O Hf O O Hf Hf Hf O O O Hf O O O O Hf O O O Hf O O Hf O O O O Hf O Hf O O Hf O O O O O O Hf Hf Hf O Hf Hf O O O Hf Hf O Hf O O O Hf O Hf O O O O O O O O Hf Hf O O Hf Mg O Ba O Ba Ba Ba Mg Mg Ba O Ba O Mg O O Mg O O O Mg O O O", "tags": "010001100100101110101101100111011110100001101111011100001100000110101010222211121121122122122121222111221222211122111111122211121211212121222211111111111111111111111111", "positions_angstrom": [[2.609, 7.785, 8.193], [8.021, 5.593, 11.582], [5.663, 5.964, 8.41], [4.306, 8.141, 6.245], [8.296, 1.01, 6.082], [5.937, 7.253, 11.496], [9.418, 4.633, 11.616], [8.242, 5.737, 7.405], [5.286, 4.387, 8.344], [7.471, 7.341, 15.648], [10.488, 8.053, 6.359], [6.395, 3.799, 7.335], [6.191, 2.148, 12.031], [2.153, 3.563, 5.625], [5.471, 3.673, 9.814], [1.226, 9.836, 9.246], [2.374, 3.701, 11.798], [8.825, 5.439, 5.919], [1.267, 8.147, 9.164], [3.838, 4.085, 7.682], [4.734, 1.145, 10.027], [0.601, 2.008, 16.612], [0.274, 1.742, 5.915], [5.869, 10.57, 13.849], [2.044, 5.956, 14.995], [6.728, 1.001, 6.412], [0.624, 3.317, 6.159], [3.262, 5.599, 13.958], [7.802, 7.101, 9.568], [9.126, 3.19, 12.258], [6.477, 1.127, 8.04], [5.744, 0.264, 9.149], [1.432, 2.801, 12.694], [6.801, 10.095, 10.209], [7.337, 2.264, 14.473], [6.797, 8.0, 7.429], [0.585, 3.566, 9.366], [1.538, 8.068, 5.841], [9.853, 0.628, 8.109], [2.889, 5.972, 6.17], [6.051, 10.086, 5.988], [2.265, 9.156, 12.065], [0.571, 1.957, 9.892], [4.785, 4.361, 5.265], [4.02, 4.285, 14.469], [1.883, 4.08, 10.252], [5.083, 2.484, 10.882], [0.122, 0.427, 9.453], [9.567, 6.902, 5.621], [9.825, 4.334, 10.012], [8.103, 10.018, 11.2], [7.476, 7.061, 11.128], [9.976, 4.324, 5.589], [4.895, 9.647, 8.309], [7.15, 6.618, 8.222], [6.222, 2.207, 5.428], [1.26, 10.414, 12.23], [0.504, 7.316, 10.292], [7.487, 4.775, 5.156], [0.604, 3.731, 7.713], [3.409, 4.463, 6.148], [5.507, 8.925, 6.991], [6.265, 3.812, 5.714], [6.838, 1.253, 13.335], [3.816, 2.977, 11.7], [0.049, 7.833, 8.011], [0.58, 7.344, 17.297], [2.859, 7.511, 6.609], [10.43, 5.532, 12.46], [9.984, 9.557, 6.01], [9.482, 0.112, 10.591], [9.77, 0.587, 6.502], [8.927, 3.99, 22.334], [1.934, 9.241, 22.341], [7.177, 10.655, 22.82], [3.677, 1.595, 24.348], [0.109, 5.198, 20.714], [2.116, 7.74, 15.978], [1.776, 3.982, 20.24], [5.429, 2.742, 23.922], [4.315, 6.829, 13.842], [5.44, 5.047, 18.626], [3.683, 9.286, 24.3], [0.276, 1.494, 18.492], [7.326, 6.099, 16.704], [1.93, 6.519, 22.532], [7.18, 6.846, 24.344], [0.411, 8.007, 20.169], [7.179, 5.405, 22.818], [1.93, 3.991, 22.337], [9.031, 5.111, 18.565], [5.432, 3.988, 22.335], [3.678, 10.654, 22.823], [7.226, 5.248, 20.608], [8.929, 9.239, 22.338], [7.178, 6.214, 18.706], [0.18, 6.845, 24.346], [5.428, 1.268, 22.534], [7.179, 1.596, 24.344], [1.827, 10.347, 18.518], [0.03, 6.444, 18.979], [0.898, 9.288, 15.555], [8.928, 2.742, 23.919], [3.68, 4.037, 24.294], [3.634, 9.136, 15.49], [1.931, 7.99, 23.924], [1.93, 1.269, 22.533], [0.178, 1.597, 24.346], [3.681, 6.844, 24.344], [3.863, 9.456, 12.47], [4.968, 10.038, 18.383], [3.68, 4.878, 20.674], [0.179, 10.656, 22.822], [3.68, 5.405, 22.818], [9.106, 9.297, 20.153], [0.136, 2.678, 20.267], [5.572, 3.828, 20.234], [4.928, 8.776, 14.112], [7.234, 2.668, 20.228], [9.455, 10.291, 18.396], [4.85, 2.35, 19.193], [5.43, 7.991, 23.92], [1.929, 2.742, 23.922], [0.178, 9.287, 24.297], [5.239, 9.163, 20.196], [3.5, 7.994, 20.205], [2.174, 2.534, 18.892], [8.929, 1.266, 22.532], [1.95, 9.3, 20.258], [5.428, 9.239, 22.335], [3.552, 1.05, 18.435], [7.18, 10.009, 20.494], [5.43, 6.517, 22.529], [8.645, 7.614, 19.16], [7.177, 9.288, 24.294], [9.06, 2.57, 18.269], [7.179, 4.039, 24.296], [3.666, 10.539, 20.671], [0.176, 4.038, 24.293], [0.179, 5.406, 22.819], [8.93, 7.991, 23.923], [8.93, 6.518, 22.532], [8.633, 8.387, 15.975], [8.911, 3.695, 20.088], [4.873, 8.448, 17.218], [3.448, 7.158, 17.352], [6.354, 4.654, 13.428], [8.054, 0.4, 12.562], [9.858, 8.136, 13.648], [3.464, 4.143, 16.905], [7.025, 1.139, 17.981], [10.082, 9.055, 16.961], [10.487, 1.706, 11.974], [9.385, 3.645, 15.82], [2.728, 5.213, 12.41], [2.247, 0.93, 14.763], [6.087, 8.22, 15.728], [4.529, 8.347, 10.847], [3.838, 1.606, 16.648], [1.817, 5.373, 18.8], [1.393, 6.506, 11.691], [5.847, 7.691, 18.964], [1.798, 7.927, 13.028], [7.663, 6.719, 14.18], [3.759, 6.364, 19.161], [0.213, 10.49, 20.732], [8.243, 8.457, 11.629], [2.653, 8.424, 10.615]]}, "run_times": ["melt and quench of 2 cells with the learned potential PET-MAD, 64 runs (168 atoms): 2,081 to 5,093 s each on 4 vCPUs (AMD EPYC, Intel Xeon).", "r²SCAN relaxation, 127 runs (168 atoms): 87 to 958 s each on 16 vCPUs (AMD EPYC, Intel Xeon).", "HSE06 single point, 4 runs (168 atoms): 447 to 773 s each on 16 vCPUs (AMD EPYC, Intel Xeon)."]}